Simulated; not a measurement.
{"formula": "CaPd3Si2", "space_group": "Imma", "property": "electric field gradients and quadrupole couplings", "method": {"name": "r²SCAN", "program": "our DFT code", "known_error": "In our tests on 74 crystals, 83 quadrupole couplings of various elements lay typically 10% from the measured ones, and within 25% four times in five, though small ones can be far off."}, "notes": ["The gradients are for atoms at rest. Vzz is the tensor's principal value of largest size. A coupling is the size of eQVzz/h, for the isotope's tabulated quadrupole moment Q (Stone, IAEA, INDC(NDS)-0833, 2021). A site's number counts its element's sites in the structure's order."], "caution": "Some of these results are doubtful; see the notes after them.", "values": {"sites": {"Ca": {"Vzz_1e21_V_per_m2": 2.06, "asymmetry": 0.46, "Vzz_axis": "along a", "isotope": "43Ca", "quadrupole_coupling_size_MHz": 2.03, "highest_NQR_line_MHz": 0.425}, "Pd1": {"Vzz_1e21_V_per_m2": 5.27, "asymmetry": 0.4, "isotope": "105Pd", "quadrupole_coupling_size_MHz": 84.1, "highest_NQR_line_MHz": 24.5}, "Pd2": {"Vzz_1e21_V_per_m2": 2.52, "asymmetry": 0.25, "isotope": "105Pd", "quadrupole_coupling_size_MHz": 40.2, "highest_NQR_line_MHz": 11.9}, "Si": {"Vzz_1e21_V_per_m2": 2.25, "asymmetry": 0.87}}}, "structure": {"cell": {"a": 7.188, "b": 9.862, "c": 5.664}, "sites": [["Ca", "4e", 0, 0.25, 0.7123], ["Pd", "4c", 0.25, 0.25, 0.25], ["Pd", "8f", 0.2977, 0, 0], ["Si", "8h", 0, 0.0785, 0.1813]], "relaxed_in": "r²SCAN", "starting_structure": "a guess, made by putting other elements into another crystal's structure, and relaxing or resizing it with learned potentials"}, "ground_state": {"method": "r²SCAN", "program": "our DFT code", "energy_above_hull_meV_per_atom": 0, "magnetic_order": "none"}, "notes_on_the_results": {"notes": ["The gradient at Pd1 and Pd2 is what is left of large parts that cancel. In our repeats of gradients over 0.3 × 10²¹ V/m² that passed our other checks, our DFT code's and VASP's sizes differed by over a quarter at 3 of 36 sites of Pd and 12 of 55 of Pt.", "At Pd1, Pd2 and Si, a coarser mesh of k-points may change the gradient by up to a quarter, or by 0.04 × 10²¹ V/m² where it is small.", "Where the asymmetry is near 1, Vzz's sign and axis say little.", "The remaining notes are on the crystal's structure and ground state.", "The crystal's relaxation began in space group Imm2 with 12 atoms in the primitive cell, and ended within 0.03 Å of the higher symmetry of space group Imma."]}, "run_times": {"this_property": ["Our DFT code, r²SCAN single point with electric field gradients, 2 runs (12 atoms): 16 s (576 k-points) and 24 s (1,152 k-points) on 16 vCPUs (AMD EPYC)."]}}